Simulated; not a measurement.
{"material": "Sc(0001) on Ti₂N(101) (anti-rutile structure)", "family": "metal films on conducting carbides and nitrides", "design": {"metal": "Sc(0001)", "substrate": "Ti2N(101)"}, "interface": "Sc(0001) on Ti₂N(101) (anti-rutile structure)", "metal_structure": "hcp", "model": "A clean film on a clean face, at 0 K. It is strained to a common cell with at least six of its atoms to a layer, and never to a smaller one or a multiple of that, even where the two lattices match, so it usually meets the face at many different sites. The work of adhesion is the work to part them, or twice the metal's surface energy if that is less. The contact angle follows from it by the Young–Dupré equation.", "method": "r²SCAN+rVV10 with PAW at 450 eV, in the DFT code. The learned potential PET-MAD searched for the face's reconstruction and the film's placing, and DFT relaxed the lowest that it found, with the ceramic's lower half held and the film's outer layers rigid. There is no dipole correction. Each material's crystal and surface energy, and an insulator's band edges, were calculated once beforehand, and aren't among this design's timed runs.", "check_against_measurements": {"summary": "The work of adhesion was compared with published wetting, mostly read at second hand (Samsonov 1980, Xiao 1996, Nicholas 1998, Frage 2002, and others). Nearly all is of liquid drops, whose works were divided by 0.78, the median ratio of the liquids' measured tensions to the calculated surface energies. Only six pairs on these crystals were scored, too few for a verdict. Changes between Ag, Cu, Co and Ni on TiN were 0.89 J/m² off, against 1.68 for predicting none. The one change of substrate was 2.7 J/m² off, against a single doubtful angle for Co on ZrN, so the least change is supported only for a change of metal. On TiN and TiC, Ag, Cu, Co and Sn came out 0.5 to 1.2 J/m² too high. Pairs that reacted in the laboratory or were disputed were left out, though some are allowed here, such as Co on TiC. The angle was not scored, and the height is unchecked. Those six are all on the rock salt structure. Two that were found later, Cu on Mo₂C and Ag on Ti₂SnC, were missed by 0.1 and 0.2 J/m². The second was calculated to wet fully, so its value is just twice silver's surface energy. The other structures are unchecked, as are films of Sb, Bi and compounds.", "properties": {"work of adhesion": {"bar": "missed, with an error in a change of 1.30 J/m² where at most 0.45 was allowed, on 4 independent changes where 8 were needed", "least_change_taken_as_resolved": "1.5 J/m²"}}}, "caution": "Some of these results are doubtful; see the notes after them.", "work_of_adhesion_J_per_m2": 3.0, "work_to_part_J_per_m2": 3.22, "work_to_part_before_sides_relax_J_per_m2": 4.42, "work_to_part_by_PET_MAD_J_per_m2": 2.77, "given_back_as_sides_relax_J_per_m2": {"film": 1.01, "ceramic": 0.19}, "contact_angle_degrees": 0, "metal_surface_energy_J_per_m2": 1.5, "ceramic_surface_energy_mean_of_both_faces_J_per_m2": 2.99, "first_layer_above_highest_ceramic_atom_angstrom": 1.69, "first_layer_to_nearest_ceramic_atom": {"Sc–Ti": {"least_angstrom": 2.75, "mean_angstrom": 2.84, "film_atoms": 6, "film_atoms_near_the_least": 6, "near_means_within_angstrom": 0.35}, "Sc–N": {"least_angstrom": 2.21, "mean_angstrom": 2.68, "film_atoms": 6, "film_atoms_near_the_least": 4, "near_means_within_angstrom": 0.35}}, "in_the_top_angstrom_of_a_cell_of_the_bare_face": "2 Ti and 2 N", "area_angstrom2": 56.9, "film_principal_strains": [0.0049, -0.0107], "angle_as_laid_between_film_shortest_in_plane_bond_and_face_shortest_repeat_degrees": 0.0, "k_mesh": [5, 3, 1], "crystals": ["Ti₂N is indexed in P42/mnm, with a = 4.925 Å, c = 3.019 Å, as DFT relaxed it. It started from the Crystallography Open Database's entry 1100031, which PET-MAD relaxed first."], "structure_relaxed_by_PET_MAD": {"cell_angstrom": [[-5.776, 0.0, 0.0], [0.0, -9.85, 0.0], [0.0, 0.0, 29.666]], "elements": ["Ti", "Ti", "Ti", "Ti", "N", "N", "N", "N", "Ti", "Ti", "Ti", "Ti", "Ti", "Ti", "Ti", "Ti", "N", "N", "N", "N", "Ti", "Ti", "Ti", "Ti", "Ti", "Ti", "Ti", "Ti", "N", "N", "N", "N", "Ti", "Ti", "Ti", "Ti", "Ti", "Ti", "Ti", "Ti", "N", "N", "N", "N", "Ti", "Ti", "Ti", "Ti", "Sc", "Sc", "Sc", "Sc", "Sc", "Sc", "Sc", "Sc", "Sc", "Sc", "Sc", "Sc", "Sc", "Sc", "Sc", "Sc", "Sc", "Sc", "Sc", "Sc", "Sc", "Sc", "Sc", "Sc"], "positions_angstrom": [[-4.244, -1.518, 5.503], [-4.244, -6.443, 5.503], [-1.361, -0.95, 5.5], [-1.361, -5.875, 5.5], [-0.214, -2.518, 5.941], [-0.214, -7.443, 5.941], [-3.103, -4.868, 5.941], [-3.103, -9.793, 5.941], [-1.957, -3.369, 6.743], [-1.957, -8.294, 6.743], [-4.846, -4.019, 6.745], [-4.846, -8.944, 6.745], [-0.134, -1.486, 7.863], [-0.134, -6.412, 7.863], [-3.022, -0.977, 7.863], [-3.022, -5.902, 7.863], [-1.834, -2.47, 8.602], [-1.834, -7.395, 8.602], [-4.722, -4.918, 8.602], [-4.722, -9.843, 8.602], [-3.486, -3.463, 9.362], [-3.486, -8.388, 9.362], [-0.598, -3.924, 9.362], [-0.598, -8.849, 9.362], [-1.762, -1.469, 10.403], [-1.758, -6.397, 10.432], [-4.651, -0.993, 10.403], [-4.647, -5.914, 10.432], [-3.407, -2.459, 11.16], [-3.411, -7.37, 11.198], [-0.524, -4.939, 11.198], [-0.519, -0.001, 11.16], [-5.068, -3.452, 11.922], [-5.072, -8.37, 11.948], [-2.184, -3.94, 11.95], [-2.18, -8.859, 11.924], [-3.352, -1.481, 12.983], [-3.324, -6.421, 13.08], [-0.463, -0.979, 12.982], [-0.437, -5.89, 13.08], [-5.011, -2.366, 13.774], [-5.018, -7.377, 13.83], [-2.132, -4.932, 13.83], [-2.122, -0.094, 13.774], [-0.827, -3.432, 14.358], [-0.875, -8.48, 14.398], [-3.764, -3.829, 14.398], [-3.715, -8.88, 14.356], [-4.934, -6.665, 15.967], [-7.823, -5.644, 15.967], [-5.042, -10.858, 15.822], [-8.134, -8.489, 16.872], [-5.24, -13.674, 16.875], [-7.927, -11.303, 15.826], [-5.501, -8.634, 18.687], [-8.524, -6.836, 19.102], [-5.61, -11.804, 19.077], [-8.499, -10.346, 19.081], [-5.635, -5.463, 19.107], [-8.385, -13.514, 18.691], [-4.609, -6.972, 21.574], [-7.497, -5.33, 21.574], [-4.609, -10.255, 21.574], [-7.497, -8.614, 21.574], [-4.609, -13.538, 21.574], [-7.497, -11.897, 21.574], [-5.572, -8.614, 24.166], [-8.46, -6.972, 24.166], [-5.572, -11.897, 24.166], [-8.46, -10.255, 24.166], [-5.572, -5.33, 24.166], [-8.46, -13.538, 24.166]]}, "structure_relaxed_by_DFT": {"cell_angstrom": [[-5.776, 0.0, 0.0], [0.0, -9.85, 0.0], [0.0, 0.0, 29.666]], "elements": ["Ti", "Ti", "Ti", "Ti", "N", "N", "N", "N", "Ti", "Ti", "Ti", "Ti", "Ti", "Ti", "Ti", "Ti", "N", "N", "N", "N", "Ti", "Ti", "Ti", "Ti", "Ti", "Ti", "Ti", "Ti", "N", "N", "N", "N", "Ti", "Ti", "Ti", "Ti", "Ti", "Ti", "Ti", "Ti", "N", "N", "N", "N", "Ti", "Ti", "Ti", "Ti", "Sc", "Sc", "Sc", "Sc", "Sc", "Sc", "Sc", "Sc", "Sc", "Sc", "Sc", "Sc", "Sc", "Sc", "Sc", "Sc", "Sc", "Sc", "Sc", "Sc", "Sc", "Sc", "Sc", "Sc"], "positions_angstrom": [[-4.244, -1.518, 5.503], [-4.244, -6.443, 5.503], [-1.361, -0.95, 5.5], [-1.361, -5.875, 5.5], [-0.214, -2.518, 5.941], [-0.214, -7.443, 5.941], [-3.103, -4.868, 5.941], [-3.103, -9.793, 5.941], [-1.957, -3.369, 6.743], [-1.957, -8.294, 6.743], [-4.846, -4.019, 6.745], [-4.846, -8.944, 6.745], [-0.134, -1.486, 7.863], [-0.134, -6.412, 7.863], [-3.022, -0.977, 7.863], [-3.022, -5.902, 7.863], [-1.834, -2.47, 8.602], [-1.834, -7.395, 8.602], [-4.722, -4.918, 8.602], [-4.722, -9.843, 8.602], [-3.486, -3.463, 9.362], [-3.486, -8.388, 9.362], [-0.598, -3.924, 9.362], [-0.598, -8.849, 9.362], [-1.76, -1.46, 10.407], [-1.768, -6.391, 10.424], [-4.648, -1.003, 10.407], [-4.656, -5.922, 10.424], [-3.402, -2.464, 11.163], [-3.417, -7.378, 11.185], [-0.529, -4.935, 11.185], [-0.514, 0.001, 11.164], [-5.058, -3.466, 11.919], [-5.067, -8.372, 11.946], [-2.178, -3.941, 11.945], [-2.17, -8.846, 11.918], [-3.343, -1.474, 12.982], [-3.359, -6.395, 13.032], [-0.456, -0.989, 12.982], [-0.47, -5.917, 13.032], [-4.973, -2.397, 13.746], [-5.015, -7.361, 13.802], [-2.127, -4.952, 13.802], [-2.085, -0.065, 13.746], [-0.787, -3.468, 14.327], [-0.847, -8.482, 14.467], [-3.735, -3.832, 14.466], [-3.675, -8.844, 14.328], [-4.929, -6.527, 15.846], [-7.817, -5.786, 15.846], [-4.958, -10.96, 15.724], [-8.477, -8.562, 16.887], [-5.588, -13.6, 16.886], [-7.846, -11.203, 15.724], [-5.713, -8.656, 18.372], [-8.622, -6.828, 18.988], [-5.718, -11.786, 18.989], [-8.606, -10.376, 18.989], [-5.734, -5.483, 18.988], [-8.6, -13.506, 18.371], [-4.648, -6.976, 21.418], [-7.536, -5.335, 21.418], [-4.648, -10.26, 21.418], [-7.536, -8.618, 21.418], [-4.648, -13.543, 21.418], [-7.536, -11.901, 21.418], [-5.61, -8.618, 24.01], [-8.499, -6.976, 24.01], [-5.61, -11.901, 24.01], [-8.499, -10.26, 24.01], [-5.61, -5.335, 24.01], [-8.499, -13.543, 24.01]]}, "work_of_adhesion_is_capped": "The calculated work to part is larger than the metal's own work of cohesion, so the work of adhesion is the latter. The work to part is the interface's, and a margin of under about 0.1 J/m² doesn't settle which would break first.", "notes_on_the_results": {"warnings": ["The first layer's atoms have moved sideways against one another by 0.6 Å in rms, so that layer has turned or rearranged under the rest of the film, and the results are for that structure. In PET-MAD this placing takes 2.77 J/m² to part, against a median of 2.73 for all 16.", "The ceramic's top, from which the height is taken, is at its highest Ti, and 0.21 Å above the bare face's. Of the atoms in its outer 1 Å, 2 of 4 Ti have risen by 0.21 Å. The rest have kept their heights within 0.1 Å."]}, "run_times": ["search of a film's placings with PET-MAD (72 atoms): 42 s on 16 vCPUs (AMD EPYC).", "r²SCAN+rVV10 relaxation of a slab, 5 runs (24 to 72 atoms): 27 to 531 s each on 16 vCPUs (Intel Xeon)."]}